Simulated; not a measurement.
{"formula": "NaCaAlF6", "space_group": "P321", "property": "surface energy and band edges", "of": {"face": "(1 0 -1 1)", "terminations": ["F (out of NaF2), with F at 0.37 Å beneath it as cut", "F, with NaF (out of NaF2) at 0.22 Å and F at 0.36 Å beneath it as cut"]}, "method": {"name": "r²SCAN on a slab", "program": "dft"}, "notes": ["The cut isn't flat, but goes round some atoms.", "The cut breaks 6.1 Ca–F (2.25 to 2.28 Å), 4.9 Na–F (2.18 to 2.31 Å) and 1.2 Al–F (1.81 Å) bonds per nm², for the two new faces together.", "The slab's two sides differ, so its energy and stress are their means, and any pair of numbers is in the order of the terminations.", "The slab is bare and stoichiometric. A learned potential (PET-OMat) chose its cut.", "The remaining notes are on the crystal's structure and ground state.", "The gap of a halide in r²SCAN is typically 25 to 35% too narrow, by our tests."], "caution": "Some of these results are doubtful; see the notes after them.", "structure": {"cell": {"a": 8.913, "c": 5.055}, "sites": [["Na", "3e", 0.2877, 0, 0], ["Ca", "3f", 0.6284, 0, 0.5], ["Al", "1b", 0, 0, 0.5], ["Al", "2d", "1/3", "2/3", -0.0004], ["F", "6g", 0.0852, 0.8913, 0.2992], ["F", "6g", 0.1428, 0.5542, 0.2076], ["F", "6g", 0.2248, 0.7492, 0.7919]], "relaxed_in": "r²SCAN", "starting_structure": "a measured one from the Crystallography Open Database", "slab": {"atoms": 135, "thickness_A": 21.1, "surface_cell": {"a": 8.91, "b": 10.25, "gamma": 64.2}}}, "values": {"mean_surface_energy_J_per_m2": null, "ionisation_energy_eV": null, "electron_affinity_eV": null}, "ground_state": {"method": "r²SCAN", "program": "dft", "energy_above_hull_meV_per_atom": 0, "magnetic_order": "none"}, "notes_on_the_results": {"notes": ["As cut, the slab has an electric field inside, from a polar cut or from charge that passes between its sides, and it wasn't relaxed. Another termination of this face needn't have one. Such a field tilts a slab's levels, and makes its energy depend on its thickness. So its figures are unreliable, and none is given as a value."], "on_the_method": {"known_error": "None applies, since it gives no value."}}, "run_times": {"this_property": ["The learned potential PET-OMat, first guess at the structure, which DFT may not use (27 atoms): 7 s on 4 vCPUs (AMD EPYC).", "The learned potential PET-OMat, screening and relaxations of candidate slabs, 5 runs: from 2.5 min (at most 128 atoms, 1 face) to 8.6 min (at most 200 atoms, 5 faces) on 16 vCPUs (AMD EPYC), summing to 27 min.", "r²SCAN single point, 19 runs: from 11 s (54 atoms, 6 k-points, cell with vacuum) to 16 min (162 atoms, 36 k-points, cell with vacuum) on 16 vCPUs (AMD EPYC), summing to 60 min.", "r²SCAN single point, 5 runs: from 14 s (27 atoms, 32 k-points) to 74 s (81 atoms, 8 k-points, cell with vacuum) on 4 vCPUs, summing to 2.7 min.", "r²SCAN relaxation in a fixed cell, 5 runs (8 k-points, cell with vacuum): from 30 s (54 atoms, 5 steps) to 2.8 min (135 atoms, 11 steps) on 16 vCPUs (AMD EPYC), summing to 5.1 min.", "r²SCAN relaxation in a fixed cell (81 atoms, 8 k-points, cell with vacuum, 5 steps): 5 s on one H100 GPU.", "r²SCAN single point with band energies, 3 runs (cell with vacuum): from 65 s (81 atoms, 12 k-points, bands at 22 k-points) to 2.6 min (135 atoms, 8 k-points, bands at 22 k-points) on 16 vCPUs (AMD EPYC), summing to 5.8 min.", "r²SCAN single point with band energies, 2 runs (27 atoms, bands at 1 k-point): 12 s (18 k-points) and 16 s (36 k-points) on 4 vCPUs (AMD EPYC).", "HSE06 single point with band energies (27 atoms, 18 k-points, bands at 1 k-point): 24 s on 16 vCPUs (AMD EPYC).", "HSE06 single point, 2 runs (54 atoms, 6 k-points, cell with vacuum): 65 to 71 s each on 16 vCPUs (AMD EPYC).", "Together these used 27 vCPU-hours and 5 s of an H100.", "These runs were for 7 cuts of its faces together."]}}